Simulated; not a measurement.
{"formula": "Ni3InTe2", "space_group": "I4/mmm", "property": "Bader charges", "method": {"name": "r²SCAN, with Bader's analysis of the density", "program": "our DFT code", "known_error": "In our tests on over 100 crystals, our DFT code's and VASP's mean charges of an element differed by 0.01 e in the median, and by about 0.3 e at most, in perchlorates, where our DFT code's match a calculation with all the electrons."}, "notes": ["Sites are numbered by element in the order of the structure's list, and are given only where an element's atoms differ by 0.05 e or more.", "A Bader charge is not an oxidation state: in a salt it's usually smaller, and in an alloy it also counts how the atoms share the space.", "Our own script averages the atoms' charges, and gives any maximum of the density on a bond between two like atoms of a non-metal or metalloid to those atoms.", "Electrons between the atoms, as in an electride, count as an atom's unless the density has a maximum there.", "The values leave out spin–orbit coupling."], "caution": "The crystal's structure or ground state is in some doubt; see the notes after the results.", "structure": {"cell": {"a": 3.767, "c": 16.502}, "sites": [["Ni", "2a", 0, 0, 0], ["Ni", "4d", 0, 0.5, 0.25], ["In", "2b", 0, 0, 0.5], ["Te", "4e", 0, 0, 0.1504]], "relaxed_in": "r²SCAN", "starting_structure": "a calculated one from the Alexandria database"}, "values": {"mean_charges_e": {"Ni": -0.04, "In": 0.49, "Te": -0.19}, "charges_of_unlike_sites_e": {"Ni1": -0.25, "Ni2": 0.07}, "mean_basin_volumes_Å3": {"Ni": 13.7, "In": 22.5, "Te": 26.7}}, "ground_state": {"method": "r²SCAN", "program": "our DFT code", "energy_above_hull_meV_per_atom": 91, "magnetic_order": "ferromagnetic", "kind_of_order_is_decided_in_this_method": false}, "notes_on_the_results": {"notes": ["The remaining notes are on the crystal's structure and ground state.", "The magnetic order is undecided, since the lowest states are too close to rank with confidence. DFT often gives a metal weak moments that the real one lacks, so this one's may not be real."]}, "run_times": {"this_property": ["Our DFT code, r²SCAN single point with Bader charges (6 atoms, 784 k-points, spin-polarised): 55 s on 4 vCPUs (AMD EPYC)."]}}